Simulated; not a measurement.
{"formula": "Y2Co17C", "space_group": "C2/m", "property": "Bader charges", "method": {"name": "r²SCAN, with Bader's analysis of the density", "program": "our DFT code", "known_error": "In our tests on over 100 crystals, our DFT code's and VASP's mean charges of an element differed by 0.01 e in the median, and by about 0.3 e at most, in perchlorates, where our DFT code's match a calculation with all the electrons."}, "notes": ["Sites are numbered by element in the order of the structure's list, and are given only where an element's atoms differ by 0.05 e or more.", "A Bader charge is not an oxidation state: in a salt it's usually smaller, and in an alloy it also counts how the atoms share the space.", "Our own script averages the atoms' charges, and gives any maximum of the density on a bond between two like atoms of a non-metal or metalloid to those atoms.", "Electrons between the atoms, as in an electride, count as an atom's unless the density has a maximum there.", "The remaining notes are on the crystal's structure and ground state.", "r²SCAN puts the magnetic metals Cr, Fe and Co too low in energy beside many of their compounds, so one that has been made can seem unstable, most of all where that element is among its competing phases.", "r²SCAN can give a metal moments that are too large, or that the real one lacks, and can choose the wrong order."], "values": {"mean_charges_e": {"Y": 1.73, "Co": -0.13, "C": -1.28}, "charges_of_unlike_sites_e": {"Co1": -0.21, "Co2": -0.13, "Co3": 0.08, "Co4": -0.01, "Co5": -0.05, "Co6": -0.25, "Co7": -0.19}, "mean_basin_volumes_Å3": {"Y": 13.9, "Co": 12.2, "C": 9.7}}, "structure": {"cell": {"a": 9.454, "b": 8.436, "c": 6.216, "beta": 99.2}, "sites": [["Y", "4i", 0.3415, 0, 0.1476], ["Co", "2a", 0, 0, 0], ["Co", "4f", 0.25, 0.25, 0.5], ["Co", "4h", 0, 0.279, 0.5], ["Co", "4i", 0.0938, 0, 0.4041], ["Co", "4i", 0.344, 0, 0.65], ["Co", "8j", 0.0981, 0.2435, 0.1531], ["Co", "8j", 0.1438, 0.1429, 0.7897], ["C", "2d", 0, 0.5, 0.5]], "relaxed_in": "r²SCAN", "starting_structure": "a calculated one from the Materials Project"}, "ground_state": {"method": "r²SCAN", "program": "our DFT code", "energy_above_hull_meV_per_atom": 54, "magnetic_order": "ferromagnetic"}, "run_times": {"this_property": ["Our DFT code, r²SCAN single point with Bader charges (20 atoms, 384 k-points, spin-polarised): 2.7 min on 16 vCPUs (Intel Xeon)."]}}